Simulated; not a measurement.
{"material": "amorphous Al₀.₉Ge₀.₁O₁.₅₅ on Ge", "family": "amorphous insulators on silicon, germanium and other cubic channels", "design": {"channel": "Ge", "host": "Al", "guest": "Ge", "share": 0.1, "nitrogen": 0}, "what": "one periodic stack of amorphous Al₀.₉Ge₀.₁O₁.₅₅ and Ge(001), with two interfaces", "formula": "Al54Ge94O109", "method": "A stack is periodic, with two abrupt interfaces on Ge(001), and has no native oxide, interlayer, hydrogen or fixed charge. The insulator has just enough extra anions to take the electrons of the faces' cut bonds. The insulator was melted and quenched between the faces by the learned potential PET-MAD, with every mass set to 25 u, under restraints that keep the channel whole, its back bonds free of anions, the anions apart and the film unpolarised. Then r²SCAN relaxed it for up to about eight steps at one k-point, with the channel's inner planes held, and lined up the two sides by the potentials at their atoms. The insulator's edges are medians over 6 cells of the glass alone, which PET-MAD quenched and r²SCAN relaxed. They are from PBE0 with 1/ε∞ of exact exchange, in one snapshot of PET-MAD's zero-point and 300 K vibrations. The channel's edges are HSE06's at r²SCAN's lattice, with the valence edge raised as spin–orbit coupling raises r²SCAN's. The code is our DFT code, but for the channel's lattice and spin–orbit shift and the glass's ε∞, which are VASP's.", "check_against_measurements": {"summary": "This method failed its check, against internal photoemission from one group on 12 channels and photoemission from seven groups on silicon. Between channels, a change in the insulator's conduction edge over the channel's valence edge was 0.68 eV off (root mean square), where 0.5 was allowed and predicting no change gives 0.70. A change of insulator was 0.69 eV off for electrons, against 0.64, and 0.87 for holes, against 0.92. Without silica, both were about twice as far off as predicting no change. Against internal photoemission, the conduction edges of insulators other than silica lay 0.5 eV too low on silicon, on average, and 0.5 eV too high on germanium. Barriers for holes were 0.7 eV too high on average, and Al₂O₃'s and HfO₂'s on silicon 0.9 to 2.3 eV too high. Nine of the alloy channels weren't compared, SiGe among them. The channel's gap, which the barrier for electrons subtracts, is unchecked, as are the density, the permittivity and the bonds.", "properties": {}}, "caveats": ["The potential feels no long-range field, and it sets where the ions near the interface end up, and so the interface's dipole. Melting eight pairs again in r²SCAN moved their mean barriers by up to 0.7 eV, and the standard errors leave that out.", "A stack has a gap if r²SCAN gives it over 0.3 eV at its one k-point. The others are averaged in, and the mean is unsound if they are the majority.", "By our own rule, a cell is partly crystallised if its cations' strongest Bragg peak is over half a perfect crystal's. Glassy ones have 0.15 to 0.4 of it, and some lie between.", "The hybrid's gaps of these glasses can miss those of real films by about 2 eV either way. Silica's is 9.9 eV against a measured 8.9 (Afanas'ev and Stesmans, 2000)."], "against_photoemission": "This very pair wasn't compared. In the check's Al₂O₃ on Ge, the insulator's conduction edge over the channel's valence edge is 0.58 eV above one group's measured value, and the barrier for holes is 0.48 eV above what follows from that group's gap of the insulator. This design may miss by another amount.", "this_stack": {"electron_barrier_ev": 2.454, "hole_barrier_ev": 3.938, "r2scan_gap_at_one_k_point_ev": 0.37}, "mean_of_all_stacks": {"electron_barrier_ev": 2.369, "hole_barrier_ev": 4.023, "percent_with_a_gap": 90.0}, "partly_crystallised": false, "strongest_bragg_peak_of_the_cations": 0.156, "mean_atom_of_the_channel_faces": {"bonds_to_insulator_anions": 2.062, "bonds_to_insulator_cations": 0.125, "bonds_along_the_face": 0.0, "share_with_under_four_bonds": 0.125}, "largest_force_left_ev_angstrom": 0.137, "quench_ps": 13.8, "structure_from_learned_potential": {"lattice_angstrom": [[11.361, 0.0, 0.0], [0.0, 11.361, 0.0], [0.0, 0.0, 31.84]], "sites_fractional": [["Ge", 0.0406, 0.0456, 0.4528], ["Ge", 0.2809, 0.2606, 0.4515], ["Ge", 0.9811, 0.4416, 0.4418], ["Ge", 0.2575, 0.7664, 0.4425], ["Ge", 0.4846, 0.9599, 0.4492], ["Ge", 0.7632, 0.2537, 0.442], ["Ge", 0.4892, 0.4838, 0.4498], ["Ge", 0.7823, 0.7452, 0.4532], ["Ge", 0.1374, 0.3536, 0.3994], ["Ge", 0.3864, 0.1208, 0.4052], ["Ge", 0.1288, 0.8947, 0.403], ["Ge", 0.3825, 0.6268, 0.4035], ["Ge", 0.6282, 0.378, 0.4024], ["Ge", 0.8883, 0.1234, 0.402], ["Ge", 0.6419, 0.8627, 0.4065], ["Ge", 0.892, 0.6173, 0.4045], ["Ge", 0.002, 0.2467, 0.3548], ["Ge", 0.2559, 0.0078, 0.3573], ["Ge", 0.0057, 0.7548, 0.3596], ["Ge", 0.2509, 0.5012, 0.3589], ["Ge", 0.504, 0.2507, 0.3584], ["Ge", 0.7528, 0.9993, 0.3599], ["Ge", 0.5061, 0.7519, 0.3588], ["Ge", 0.7534, 0.506, 0.3587], ["Ge", 0.125, 0.125, 0.3122], ["Ge", 0.375, 0.375, 0.3122], ["Ge", 0.125, 0.625, 0.3122], ["Ge", 0.375, 0.875, 0.3122], ["Ge", 0.625, 0.125, 0.3122], ["Ge", 0.875, 0.375, 0.3122], ["Ge", 0.625, 0.625, 0.3122], ["Ge", 0.875, 0.875, 0.3122], ["Ge", 0.0, 0.0, 0.2676], ["Ge", 0.25, 0.25, 0.2676], ["Ge", 0.0, 0.5, 0.2676], ["Ge", 0.25, 0.75, 0.2676], ["Ge", 0.5, 0.0, 0.2676], ["Ge", 0.75, 0.25, 0.2676], ["Ge", 0.5, 0.5, 0.2676], ["Ge", 0.75, 0.75, 0.2676], ["Ge", 0.125, 0.375, 0.223], ["Ge", 0.375, 0.125, 0.223], ["Ge", 0.125, 0.875, 0.223], ["Ge", 0.375, 0.625, 0.223], ["Ge", 0.625, 0.375, 0.223], ["Ge", 0.875, 0.125, 0.223], ["Ge", 0.625, 0.875, 0.223], ["Ge", 0.875, 0.625, 0.223], ["Ge", 0.0, 0.25, 0.1784], ["Ge", 0.25, 0.0, 0.1784], ["Ge", 0.0, 0.75, 0.1784], ["Ge", 0.25, 0.5, 0.1784], ["Ge", 0.5, 0.25, 0.1784], ["Ge", 0.75, 0.0, 0.1784], ["Ge", 0.5, 0.75, 0.1784], ["Ge", 0.75, 0.5, 0.1784], ["Ge", 0.125, 0.125, 0.1338], ["Ge", 0.375, 0.375, 0.1338], ["Ge", 0.125, 0.625, 0.1338], ["Ge", 0.375, 0.875, 0.1338], ["Ge", 0.625, 0.125, 0.1338], ["Ge", 0.875, 0.375, 0.1338], ["Ge", 0.625, 0.625, 0.1338], ["Ge", 0.875, 0.875, 0.1338], ["Ge", 0.9955, 0.0027, 0.0899], ["Ge", 0.24, 0.2582, 0.0925], ["Ge", 0.9941, 0.5077, 0.0898], ["Ge", 0.2476, 0.7582, 0.0882], ["Ge", 0.5007, 0.0033, 0.0876], ["Ge", 0.741, 0.2576, 0.0892], ["Ge", 0.4913, 0.5133, 0.0901], ["Ge", 0.7445, 0.7595, 0.0838], ["Ge", 0.1209, 0.383, 0.047], ["Ge", 0.3701, 0.142, 0.0516], ["Ge", 0.1177, 0.8832, 0.0437], ["Ge", 0.3947, 0.6571, 0.0432], ["Ge", 0.6253, 0.4016, 0.0467], ["Ge", 0.8645, 0.1259, 0.0479], ["Ge", 0.6194, 0.8942, 0.034], ["Ge", 0.8751, 0.6268, 0.0414], ["Ge", 0.9669, 0.2787, 0.006], ["Ge", 0.233, 0.045, 0.006], ["Ge", 0.0424, 0.7111, 0.9936], ["Ge", 0.2587, 0.5158, 0.0119], ["Ge", 0.47, 0.2917, 0.0104], ["Ge", 0.7765, 0.0106, 0.986], ["Ge", 0.485, 0.7935, 0.9734], ["Ge", 0.751, 0.501, 0.9916], ["Al", 0.209, 0.8684, 0.7779], ["Al", 0.637, 0.6987, 0.7615], ["O", 0.7945, 0.3964, 0.6797], ["Al", 0.3683, 0.9191, 0.5273], ["Al", 0.4197, 0.8636, 0.7163], ["Al", 0.6471, 0.5871, 0.5254], ["O", 0.0325, 0.3991, 0.7045], ["Al", 0.3469, 0.2025, 0.6438], ["O", 0.309, 0.9667, 0.967], ["Al", 0.7579, 0.6617, 0.6053], ["Al", 0.0404, 0.5502, 0.7134], ["Al", 0.1834, 0.7348, 0.6902], ["O", 0.7381, 0.1409, 0.9569], ["O", 0.1954, 0.7321, 0.7448], ["O", 0.3458, 0.7506, 0.9451], ["O", 0.8949, 0.2136, 0.6966], ["Ge", 0.7832, 0.9396, 0.7727], ["O", 0.5423, 0.6545, 0.5598], ["Al", 0.2332, 0.4047, 0.8054], ["O", 0.9333, 0.8788, 0.581], ["O", 0.8868, 0.8609, 0.8012], ["O", 0.7632, 0.5709, 0.889], ["Al", 0.0132, 0.7835, 0.615], ["Al", 0.0893, 0.7923, 0.8682], ["Al", 0.6178, 0.0839, 0.8284], ["O", 0.5888, 0.4709, 0.8328], ["Al", 0.1913, 0.5918, 0.5845], ["O", 0.843, 0.3683, 0.9948], ["Al", 0.3338, 0.7626, 0.6209], ["Al", 0.7645, 0.2783, 0.717], ["O", 0.0866, 0.8274, 0.9549], ["O", 0.502, 0.1651, 0.6495], ["Al", 0.5441, 0.127, 0.7008], ["O", 0.3257, 0.3433, 0.6683], ["O", 0.1222, 0.2403, 0.5574], ["Ge", 0.5996, 0.2245, 0.9254], ["Al", 0.1799, 0.6404, 0.7901], ["Al", 0.2263, 0.0365, 0.8618], ["Al", 0.2923, 0.4911, 0.6504], ["O", 0.7728, 0.562, 0.5609], ["O", 0.1987, 0.3548, 0.9185], ["O", 0.5257, 0.4996, 0.5048], ["O", 0.7613, 0.0023, 0.5412], ["O", 0.1547, 0.7093, 0.4773], ["O", 0.6548, 0.5844, 0.7237], ["O", 0.864, 0.4393, 0.8278], ["Al", 0.3297, 0.6799, 0.8947], ["O", 0.5918, 0.109, 0.886], ["O", 0.8624, 0.8153, 0.492], ["Al", 0.8335, 0.2345, 0.9269], ["Al", 0.0043, 0.4518, 0.8093], ["Al", 0.1234, 0.3166, 0.7378], ["O", 0.5725, 0.964, 0.5912], ["O", 0.5195, 0.6833, 0.7974], ["Ge", 0.7349, 0.5171, 0.8365], ["Al", 0.3996, 0.3841, 0.7188], ["O", 0.208, 0.0147, 0.8079], ["O", 0.0739, 0.4644, 0.4842], ["O", 0.4827, 0.9957, 0.7111], ["Al", 0.0959, 0.0742, 0.7741], ["Al", 0.4637, 0.8221, 0.8138], ["Al", 0.7744, 0.5449, 0.692], ["O", 0.0555, 0.585, 0.5538], ["O", 0.684, 0.6519, 0.4789], ["Al", 0.7404, 0.9485, 0.5938], ["Al", 0.2325, 0.8598, 0.9401], ["O", 0.5135, 0.9884, 0.5054], ["O", 0.1734, 0.1628, 0.9769], ["O", 0.6827, 0.6045, 0.6489], ["O", 0.9058, 0.6098, 0.7028], ["O", 0.275, 0.5761, 0.5355], ["O", 0.1181, 0.1656, 0.73], ["O", 0.0592, 0.5561, 0.7699], ["Al", 0.9402, 0.3358, 0.6635], ["Al", 0.425, 0.2688, 0.5499], ["Al", 0.3514, 0.3898, 0.9245], ["O", 0.4947, 0.7435, 0.6375], ["Ge", 0.9705, 0.0679, 0.8626], ["O", 0.9111, 0.7142, 0.9459], ["Al", 0.4662, 0.5417, 0.8047], ["O", 0.5948, 0.7039, 0.9505], ["Al", 0.1096, 0.1266, 0.6732], ["Al", 0.8988, 0.9234, 0.5287], ["Al", 0.4235, 0.2304, 0.8545], ["O", 0.6962, 0.1414, 0.7056], ["O", 0.8609, 0.1521, 0.8821], ["O", 0.9117, 0.6582, 0.6141], ["O", 0.1531, 0.6007, 0.9812], ["O", 0.9822, 0.0878, 0.8096], ["O", 0.0973, 0.9381, 0.7458], ["O", 0.5246, 0.9572, 0.8343], ["O", 0.9325, 0.9867, 0.9793], ["Al", 0.0905, 0.3294, 0.598], ["O", 0.3125, 0.3108, 0.8353], ["O", 0.9505, 0.7016, 0.861], ["Al", 0.9264, 0.5348, 0.5785], ["O", 0.2512, 0.0059, 0.5332], ["O", 0.327, 0.5265, 0.9016], ["Al", 0.1965, 0.1447, 0.5261], ["O", 0.4661, 0.3043, 0.9019], ["O", 0.1824, 0.4518, 0.6103], ["O", 0.8633, 0.3579, 0.4659], ["O", 0.5149, 0.1931, 0.9701], ["O", 0.4345, 0.4037, 0.5729], ["O", 0.3659, 0.8623, 0.771], ["O", 0.1507, 0.1524, 0.4701], ["Al", 0.6407, 0.0848, 0.5198], ["O", 0.7109, 0.3243, 0.9146], ["O", 0.7368, 0.0675, 0.7968], ["O", 0.2522, 0.098, 0.6614], ["O", 0.8517, 0.9557, 0.7226], ["O", 0.7716, 0.0322, 0.6353], ["Al", 0.4824, 0.9904, 0.887], ["O", 0.5205, 0.7454, 0.718], ["O", 0.1271, 0.4875, 0.8419], ["O", 0.9945, 0.0254, 0.6697], ["O", 0.5354, 0.2122, 0.8155], ["O", 0.309, 0.8134, 0.675], ["O", 0.3698, 0.1707, 0.589], ["O", 0.3647, 0.091, 0.8757], ["O", 0.0644, 0.25, 0.6443], ["O", 0.2615, 0.3809, 0.7477], ["O", 0.4925, 0.2551, 0.7278], ["O", 0.0461, 0.7978, 0.6726], ["O", 0.0846, 0.3295, 0.7909], ["O", 0.1754, 0.5807, 0.6822], ["Ge", 0.9066, 0.6082, 0.9043], ["O", 0.5284, 0.9034, 0.9279], ["O", 0.326, 0.2333, 0.5072], ["O", 0.9485, 0.4043, 0.6074], ["Al", 0.1535, 0.51, 0.8965], ["O", 0.1708, 0.6757, 0.8937], ["O", 0.3376, 0.6032, 0.6106], ["O", 0.6829, 0.1628, 0.476], ["O", 0.5658, 0.1835, 0.5538], ["O", 0.3998, 0.7718, 0.8603], ["O", 0.3075, 0.5551, 0.8045], ["Ge", 0.5427, 0.6382, 0.6788], ["Al", 0.5146, 0.1049, 0.5994], ["O", 0.167, 0.7394, 0.6068], ["O", 0.7128, 0.8087, 0.868], ["O", 0.6623, 0.8483, 0.769], ["O", 0.0054, 0.4996, 0.9156], ["O", 0.9762, 0.9204, 0.885], ["Al", 0.8327, 0.0741, 0.6817], ["O", 0.431, 0.526, 0.6837], ["O", 0.9973, 0.0167, 0.504], ["Al", 0.9301, 0.8785, 0.9388], ["O", 0.3702, 0.8538, 0.4735], ["Al", 0.5446, 0.8004, 0.5885], ["O", 0.3589, 0.3996, 0.4521], ["Al", 0.8193, 0.7602, 0.8341], ["Al", 0.142, 0.5821, 0.506], ["Al", 0.996, 0.9113, 0.7055], ["O", 0.369, 0.4014, 0.981], ["Al", 0.1229, 0.2233, 0.9301], ["O", 0.204, 0.902, 0.8877], ["Al", 0.5685, 0.3158, 0.7738], ["O", 0.3912, 0.8308, 0.5728], ["O", 0.7526, 0.6444, 0.8029], ["Al", 0.4204, 0.5459, 0.5557], ["O", 0.7686, 0.8983, 0.9433], ["O", 0.7034, 0.7959, 0.5912], ["Al", 0.6601, 0.8128, 0.9177], ["O", 0.112, 0.1273, 0.8845], ["O", 0.1511, 0.7736, 0.8178], ["O", 0.4782, 0.4404, 0.7643], ["O", 0.7143, 0.335, 0.7629], ["O", 0.9776, 0.2512, 0.9484]]}, "structure_after_r2scan": {"lattice_angstrom": [[11.361, 0.0, 0.0], [0.0, 11.361, 0.0], [0.0, 0.0, 31.84]], "sites_fractional": [["Ge", 0.0341, 0.0336, 0.4496], ["Ge", 0.2758, 0.2489, 0.4479], ["Ge", 0.9778, 0.4379, 0.4382], ["Ge", 0.2542, 0.7579, 0.4404], ["Ge", 0.4816, 0.9516, 0.4461], ["Ge", 0.7626, 0.2504, 0.4405], ["Ge", 0.4818, 0.4723, 0.4464], ["Ge", 0.7736, 0.736, 0.4497], ["Ge", 0.1333, 0.3482, 0.3976], ["Ge", 0.3841, 0.1128, 0.4037], ["Ge", 0.1259, 0.8857, 0.4017], ["Ge", 0.379, 0.62, 0.4022], ["Ge", 0.6257, 0.3714, 0.4013], ["Ge", 0.8854, 0.1196, 0.4009], ["Ge", 0.6393, 0.8583, 0.4046], ["Ge", 0.8873, 0.6124, 0.4029], ["Ge", 0.9987, 0.2427, 0.3534], ["Ge", 0.252, 0.003, 0.3563], ["Ge", 0.0018, 0.7503, 0.3581], ["Ge", 0.2473, 0.497, 0.3576], ["Ge", 0.501, 0.2459, 0.3573], ["Ge", 0.7502, 0.9974, 0.3584], ["Ge", 0.5021, 0.748, 0.3576], ["Ge", 0.7498, 0.5017, 0.3574], ["Ge", 0.125, 0.125, 0.3122], ["Ge", 0.375, 0.375, 0.3122], ["Ge", 0.125, 0.625, 0.3122], ["Ge", 0.375, 0.875, 0.3122], ["Ge", 0.625, 0.125, 0.3122], ["Ge", 0.875, 0.375, 0.3122], ["Ge", 0.625, 0.625, 0.3122], ["Ge", 0.875, 0.875, 0.3122], ["Ge", 0.0, 0.0, 0.2676], ["Ge", 0.25, 0.25, 0.2676], ["Ge", 0.0, 0.5, 0.2676], ["Ge", 0.25, 0.75, 0.2676], ["Ge", 0.5, 0.0, 0.2676], ["Ge", 0.75, 0.25, 0.2676], ["Ge", 0.5, 0.5, 0.2676], ["Ge", 0.75, 0.75, 0.2676], ["Ge", 0.125, 0.375, 0.223], ["Ge", 0.375, 0.125, 0.223], ["Ge", 0.125, 0.875, 0.223], ["Ge", 0.375, 0.625, 0.223], ["Ge", 0.625, 0.375, 0.223], ["Ge", 0.875, 0.125, 0.223], ["Ge", 0.625, 0.875, 0.223], ["Ge", 0.875, 0.625, 0.223], ["Ge", 0.0, 0.25, 0.1784], ["Ge", 0.25, 0.0, 0.1784], ["Ge", 0.0, 0.75, 0.1784], ["Ge", 0.25, 0.5, 0.1784], ["Ge", 0.5, 0.25, 0.1784], ["Ge", 0.75, 0.0, 0.1784], ["Ge", 0.5, 0.75, 0.1784], ["Ge", 0.75, 0.5, 0.1784], ["Ge", 0.125, 0.125, 0.1338], ["Ge", 0.375, 0.375, 0.1338], ["Ge", 0.125, 0.625, 0.1338], ["Ge", 0.375, 0.875, 0.1338], ["Ge", 0.625, 0.125, 0.1338], ["Ge", 0.875, 0.375, 0.1338], ["Ge", 0.625, 0.625, 0.1338], ["Ge", 0.875, 0.875, 0.1338], ["Ge", 0.9927, 0.007, 0.0906], ["Ge", 0.2419, 0.2534, 0.0907], ["Ge", 0.9957, 0.5025, 0.0883], ["Ge", 0.2535, 0.7535, 0.0887], ["Ge", 0.5024, 0.0003, 0.0864], ["Ge", 0.7473, 0.2517, 0.0894], ["Ge", 0.4939, 0.5092, 0.0894], ["Ge", 0.737, 0.7623, 0.0848], ["Ge", 0.1138, 0.3667, 0.0431], ["Ge", 0.3673, 0.131, 0.0484], ["Ge", 0.1279, 0.8918, 0.0487], ["Ge", 0.3973, 0.6499, 0.0404], ["Ge", 0.6098, 0.3748, 0.0465], ["Ge", 0.8571, 0.1159, 0.0445], ["Ge", 0.6144, 0.8858, 0.0308], ["Ge", 0.8777, 0.6433, 0.0431], ["Ge", 0.9572, 0.2671, 0.0011], ["Ge", 0.2331, 0.0303, 0.0018], ["Ge", 0.0416, 0.7419, 0.0046], ["Ge", 0.2366, 0.5265, 0.021], ["Ge", 0.4677, 0.2671, 0.0027], ["Ge", 0.7722, 0.986, 0.9854], ["Ge", 0.4866, 0.7713, 0.9701], ["Ge", 0.7621, 0.4867, 0.0118], ["Al", 0.2001, 0.8388, 0.7741], ["Al", 0.6264, 0.6643, 0.7584], ["O", 0.7849, 0.3681, 0.6752], ["Al", 0.3664, 0.9034, 0.5242], ["Al", 0.4097, 0.8316, 0.7117], ["Al", 0.6417, 0.5709, 0.5216], ["O", 0.0243, 0.3693, 0.7007], ["Al", 0.3369, 0.174, 0.64], ["O", 0.2913, 0.9332, 0.9648], ["Al", 0.7503, 0.6397, 0.6015], ["Al", 0.033, 0.5201, 0.7095], ["Al", 0.1744, 0.7058, 0.6858], ["O", 0.7474, 0.122, 0.959], ["O", 0.1867, 0.703, 0.7405], ["O", 0.3428, 0.7226, 0.942], ["O", 0.8848, 0.1854, 0.6923], ["Ge", 0.7725, 0.9069, 0.7683], ["O", 0.5376, 0.6336, 0.5574], ["Al", 0.2248, 0.3705, 0.8019], ["O", 0.9333, 0.8554, 0.5759], ["O", 0.8756, 0.8279, 0.7968], ["O", 0.7599, 0.5267, 0.8842], ["Al", 0.008, 0.76, 0.6106], ["Al", 0.0818, 0.7621, 0.8642], ["Al", 0.6148, 0.054, 0.8258], ["O", 0.581, 0.4378, 0.8282], ["Al", 0.1866, 0.5664, 0.5816], ["O", 0.8494, 0.3789, 0.9885], ["Al", 0.3262, 0.7384, 0.6171], ["Al", 0.7534, 0.2491, 0.7121], ["O", 0.0664, 0.7933, 0.9506], ["O", 0.4914, 0.1369, 0.6463], ["Al", 0.5342, 0.0953, 0.6971], ["O", 0.3156, 0.3138, 0.6646], ["O", 0.1142, 0.2205, 0.5527], ["Ge", 0.5868, 0.1902, 0.9185], ["Al", 0.1736, 0.6098, 0.7854], ["Al", 0.2178, 0.004, 0.8595], ["Al", 0.2873, 0.4629, 0.6464], ["O", 0.7671, 0.5416, 0.5566], ["O", 0.1951, 0.3362, 0.9149], ["O", 0.5202, 0.4844, 0.5013], ["O", 0.756, 0.9846, 0.5378], ["O", 0.1562, 0.7064, 0.478], ["O", 0.6465, 0.555, 0.7194], ["O", 0.8552, 0.4035, 0.8205], ["Al", 0.3307, 0.6587, 0.8906], ["O", 0.5851, 0.0691, 0.8823], ["O", 0.8603, 0.8082, 0.4862], ["Al", 0.8244, 0.2044, 0.9219], ["Al", 0.9974, 0.4202, 0.8053], ["Al", 0.1153, 0.2868, 0.7339], ["O", 0.5638, 0.9427, 0.5874], ["O", 0.5083, 0.6519, 0.7956], ["Ge", 0.7278, 0.4816, 0.8318], ["Al", 0.3902, 0.3527, 0.715], ["O", 0.1982, 0.9828, 0.8051], ["O", 0.0763, 0.459, 0.4789], ["O", 0.4757, 0.9617, 0.7056], ["Al", 0.0895, 0.0458, 0.7706], ["Al", 0.4592, 0.7962, 0.8077], ["Al", 0.7664, 0.5168, 0.6877], ["O", 0.0505, 0.5646, 0.5509], ["O", 0.6755, 0.6452, 0.4768], ["Al", 0.7292, 0.9281, 0.5894], ["Al", 0.2183, 0.823, 0.9378], ["O", 0.5114, 0.9778, 0.5019], ["O", 0.1654, 0.1415, 0.972], ["O", 0.6756, 0.5793, 0.6448], ["O", 0.8984, 0.5796, 0.6991], ["O", 0.2715, 0.5583, 0.5326], ["O", 0.1104, 0.136, 0.7258], ["O", 0.0532, 0.5246, 0.7661], ["Al", 0.9307, 0.3082, 0.6595], ["Al", 0.4187, 0.2492, 0.5467], ["Al", 0.3515, 0.3669, 0.9194], ["O", 0.4874, 0.7199, 0.6346], ["Ge", 0.9644, 0.0388, 0.8587], ["O", 0.8523, 0.7, 0.9347], ["Al", 0.4576, 0.5079, 0.8011], ["O", 0.6036, 0.6759, 0.9545], ["Al", 0.0994, 0.0988, 0.6688], ["Al", 0.8965, 0.9092, 0.5254], ["Al", 0.4122, 0.1879, 0.8496], ["O", 0.6863, 0.1112, 0.7014], ["O", 0.8536, 0.121, 0.8781], ["O", 0.9041, 0.6366, 0.6103], ["O", 0.1355, 0.6168, 0.9944], ["O", 0.9753, 0.0589, 0.8057], ["O", 0.0886, 0.9094, 0.7423], ["O", 0.5265, 0.9259, 0.827], ["O", 0.9238, 0.9345, 0.983], ["Al", 0.0822, 0.3055, 0.5942], ["O", 0.3021, 0.2702, 0.8302], ["O", 0.9454, 0.6704, 0.8564], ["Al", 0.9204, 0.5135, 0.5749], ["O", 0.248, 0.9892, 0.5281], ["O", 0.3317, 0.5032, 0.8945], ["Al", 0.1907, 0.1271, 0.5213], ["O", 0.4543, 0.2661, 0.8962], ["O", 0.1774, 0.4254, 0.6063], ["O", 0.8596, 0.3581, 0.4639], ["O", 0.5193, 0.159, 0.9666], ["O", 0.4292, 0.3837, 0.5695], ["O", 0.3569, 0.8334, 0.7667], ["O", 0.146, 0.1396, 0.4656], ["Al", 0.6394, 0.0727, 0.5164], ["O", 0.6993, 0.2886, 0.9085], ["O", 0.7302, 0.0363, 0.7922], ["O", 0.2412, 0.069, 0.6563], ["O", 0.8418, 0.9248, 0.7182], ["O", 0.7654, 0.0097, 0.6306], ["Al", 0.4733, 0.9296, 0.8798], ["O", 0.5038, 0.7089, 0.7157], ["O", 0.1183, 0.4541, 0.8389], ["O", 0.9854, 0.9969, 0.6662], ["O", 0.5286, 0.1794, 0.812], ["O", 0.2992, 0.7861, 0.6712], ["O", 0.363, 0.1496, 0.5851], ["O", 0.3613, 0.0462, 0.8706], ["O", 0.0537, 0.2221, 0.6395], ["O", 0.2529, 0.3508, 0.744], ["O", 0.4803, 0.2217, 0.7246], ["O", 0.0377, 0.77, 0.6687], ["O", 0.0772, 0.2978, 0.787], ["O", 0.1677, 0.5514, 0.6785], ["Ge", 0.895, 0.5841, 0.9011], ["O", 0.5301, 0.8656, 0.9253], ["O", 0.3213, 0.2176, 0.5036], ["O", 0.942, 0.3828, 0.604], ["Al", 0.1487, 0.4865, 0.8922], ["O", 0.1716, 0.6498, 0.8901], ["O", 0.3314, 0.5787, 0.6078], ["O", 0.6838, 0.1576, 0.4747], ["O", 0.561, 0.1658, 0.5513], ["O", 0.3988, 0.7704, 0.8594], ["O", 0.299, 0.5229, 0.8011], ["Ge", 0.5345, 0.6091, 0.6748], ["Al", 0.5078, 0.0842, 0.5956], ["O", 0.1614, 0.7144, 0.6036], ["O", 0.7052, 0.7691, 0.8658], ["O", 0.6527, 0.8142, 0.7629], ["O", 0.0056, 0.4903, 0.9159], ["O", 0.967, 0.892, 0.8809], ["Al", 0.8242, 0.0454, 0.6779], ["O", 0.4262, 0.493, 0.6787], ["O", 0.9932, 0.0068, 0.5013], ["Al", 0.9144, 0.8508, 0.9349], ["O", 0.3701, 0.8442, 0.4696], ["Al", 0.5374, 0.7785, 0.5858], ["O", 0.35, 0.3907, 0.4487], ["Al", 0.8106, 0.7278, 0.8305], ["Al", 0.1397, 0.574, 0.5035], ["Al", 0.9874, 0.8826, 0.7019], ["O", 0.3862, 0.3723, 0.9733], ["Al", 0.1157, 0.2047, 0.9258], ["O", 0.1908, 0.8713, 0.8857], ["Al", 0.5579, 0.2829, 0.7702], ["O", 0.3847, 0.8096, 0.5692], ["O", 0.7426, 0.6119, 0.7992], ["Al", 0.4164, 0.5254, 0.5521], ["O", 0.7596, 0.8968, 0.9369], ["O", 0.6966, 0.7753, 0.5883], ["Al", 0.6799, 0.7725, 0.9189], ["O", 0.1057, 0.1014, 0.8813], ["O", 0.146, 0.742, 0.8142], ["O", 0.469, 0.4088, 0.7603], ["O", 0.702, 0.3049, 0.7578], ["O", 0.9686, 0.2358, 0.9436]]}, "definitions": "The barrier for holes is the channel's valence edge less the insulator's, and that for electrons is the insulator's conduction edge less the channel's. By our own rule, the glass's valence edge passes over one filled level for every 20 anions, which in oxides usually puts it 0.2 to 0.7 eV under the highest, and with nitrogen can put it further. Its conduction edge passes over up to as many empty levels that are spread over fewer than ten atoms.", "run_times": ["r²SCAN and HSE06 on the channel's crystal in our DFT code (8 atoms): 44 s on 16 vCPUs (Intel Xeon).", "melt, quench and vibrations of the glass with PET-MAD, 6 runs (125 atoms): 2,701 to 3,593 s each on 4 vCPUs (AMD EPYC).", "r²SCAN relaxation of the glass in our DFT code, 6 runs (125 atoms): 142 to 636 s each on 16 vCPUs (AMD EPYC, Intel Xeon).", "levels of the glass in our DFT code, once with HSE06 and twice with dielectric-dependent PBE0, 6 runs (125 atoms): 190 to 408 s each on 16 vCPUs (AMD EPYC, Intel Xeon).", "melt and quench of the insulator on the channel with PET-MAD, 10 runs (257 atoms): 983 to 1,612 s each on 16 vCPUs (AMD EPYC).", "r²SCAN relaxation of the stack in our DFT code, 10 runs (257 atoms): 194 to 451 s each on 16 vCPUs (AMD EPYC, Intel Xeon)."]}